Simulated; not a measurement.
{"formula": "NiNb2O6", "space_group": "Pbcn", "property": "relaxed structure and ground state", "method": {"name": "vdW-DF3-opt2", "program": "VASP 6.6.1", "in_general": "The crystal is relaxed with density functional theory in VASP, a plane-wave PAW code, using vdW-DF3-opt2, a nonlocal van der Waals functional, with spin. DFT starts from a learned potential's guess (PET-MAD or PET-OMat) where that lies near the starting structure, and from the starting structure too where the guess goes far. A few collinear magnetic orders are tried wherever a moment survives, and the relaxation keeps the starting symmetry unless such an order lowers it. All this is at 0 K, for perfectly ordered crystals, without zero-point energy, spin–orbit coupling or a Hubbard U. VASP gives the energies, forces and stresses, and our own optimiser moves the atoms and the cell, with the stress corrected for the finite cutoff.", "caveats": ["This functional's exchange is a GGA's, which makes a magnetic insulator's gap far too narrow, or closes it. In our test rev-vdW-DF2 gave NiCl₂ 1.0 eV, where HSE06 gave 4.2."]}, "notes": ["This functional's exchange is a GGA's, which makes a magnetic insulator's gap far too narrow, or closes it. In our test rev-vdW-DF2 gave NiCl₂ 1.0 eV, where HSE06 gave 4.2."], "caution": "Some of these results are doubtful; see the notes after them.", "values": {"volume_Å3_per_atom": 11.09, "density_g_per_cm3": 5.67, "formation_energy_eV_per_atom": -2.416, "band_gap_eV": 1.21, "least_direct_gap_eV": 1.26, "magnetic_order": "antiferromagnetic", "net_spin_moment_μB_per_formula_unit": 0.0, "largest_atomic_spin_moment_μB": 1.5}, "structure": {"cell": {"a": 13.98, "b": 5.682, "c": 5.024}, "sites": [["Ni", "4c", 0, 0.1508, 0.25], ["Nb", "8d", 0.1582, 0.3189, 0.7426], ["O", "8d", 0.0776, 0.1147, 0.9136], ["O", "8d", 0.0926, 0.391, 0.4164], ["O", "8d", 0.2439, 0.3787, 0.0729]], "relaxed_in": "vdW-DF3-opt2", "starting_structure": "a measured one from the Crystallography Open Database", "before_relaxation": {"space_group": "Pbcn", "cell": {"a": 14.032, "b": 5.687, "c": 5.033}, "sites": [["Ni", "4c", 0, 0.1554, 0.25], ["Nb", "8d", 0.1591, 0.319, 0.745], ["O", "8d", 0.079, 0.117, 0.912], ["O", "8d", 0.094, 0.391, 0.425], ["O", "8d", 0.243, 0.378, 0.078]]}}, "measured": ["Measured at an unlisted temperature: a = 14.032 Å, b = 5.687 Å and c = 5.033 Å (Wichmann and Müller-Buschbaum, Zeitschrift für anorganische und allgemeine Chemie, 1983; COD 2002316). The relaxed volume is 0.6% smaller. In the measured cell, the relaxed fractional coordinates put every atom within 0.05 Å of its measured place."], "notes_on_the_results": {"notes": ["Relaxed NiNb₂O₆: space group Pbcn, 36 atoms in the primitive cell, 11.09 Å³ per atom, 5.67 g/cm³", "Neighbours: Ni has 6 O (2 at 2.02, 2 at 2.03 and 2 at 2.06 Å) [NiO₆ octahedron, angles 83 to 97°]. Nb has 6 O at 1.83 to 2.26 Å [NbO₆ octahedron, uneven bonds, angles 77 to 106°]. O1 has 1 Nb at 1.83 Å and 2 Ni at 2.02 and 2.03 Å. O2 has 2 Nb at 1.92 and 2.08 Å and 1 Ni at 2.06 Å. O3 has 3 Nb (1 at 1.96, 1 at 2.08 and 1 at 2.26 Å). The shortest Ni–Ni distance is 3.04 Å, Nb–Nb 3.25 Å and Ni–Nb 3.45 Å.", "Formation energy: −2.416 eV per atom, from ferromagnetic fcc Ni (space group Fm-3m), bcc Nb (space group Im-3m) and O₂ molecules.", "Magnetism: undecided, since the lowest states are too close to rank with confidence. One has a net moment of 2.0 μB per formula unit, and the results here are for another, which is antiferromagnetic, with no net moment. Spins are parallel out to 5.68 Å, and opposed in all of the Ni–Ni pairs at 7.51 Å and in all at 7.55 Å. The spins form alternating (100) layers, 7.0 Å apart. The moments within atomic spheres, whose radii are about 0.4 of each atom's shortest bond and so grow with it, are Ni ±1.50, O1 ±0.09, O2 ±0.04 μB.", "No state is clearly lower than this one, of those found from 12 collinear starts. On the structure relaxed from parallel spins, rougher runs with fewer k-points give the states these energies in meV per Ni, by the share of Ni–Ni pairs that are opposed: none at 3.04 Å, all at 4.70 Å, none at 5.02 Å and half at 7.51 Å, −2.2; none at 3.04 Å, none at 4.70 Å, none at 5.02 Å and half at 7.51 Å, −0.6; parallel, 0; this order (none at 3.04 Å, none at 4.70 Å, none at 5.02 Å and all at 7.51 Å), +0.5; all at 3.04 Å, all at 4.70 Å, none at 5.02 Å and half at 7.51 Å, +3.4. With the full k-points, and relaxed only where that promised a gain, this state lies 0.3 meV per Ni below parallel spins. Relaxing this order promised next to no gain, so its structure is the one to which the parallel start relaxed. The gap depends on the order: in vdW-DF3-opt2 and on the same k-points, the other state, with a net moment of 2.0 μB per formula unit, has a gap that is 0.06 eV narrower. The list leaves out further states, from +1.7 up.", "Band gap (vdW-DF3-opt2): 1.21 eV, indirect, from a point near k = (0.12, 0, 0.29) to Γ. The least direct gap is 1.26 eV, at a point near k = (0.2, 0, 0.25). Here k is in the reciprocal axes of the conventional cell."]}, "run_times": {"this_calculation": ["The learned potential PET-OMat, first guess at the structure, which DFT may not use (36 atoms): 10 s on 4 vCPUs (AMD EPYC).", "VASP, vdW-DF3-opt2 single point, 21 runs: from 2.8 min (36 atoms, 12 k-points, spin-polarised, light settings) to 88 min (72 atoms, 12 k-points, spin-polarised, light settings) on 32 vCPUs, summing to 5.1 h.", "The learned potential PET-OMat, finite-difference Hessian to precondition DFT's relaxation (36 atoms): 11 s on 4 vCPUs (AMD EPYC).", "VASP, vdW-DF3-opt2 relaxation (36 atoms, 12 k-points, spin-polarised, 4 steps): 14 min on 32 vCPUs (AMD EPYC).", "VASP, vdW-DF3-opt2 single point with band energies (36 atoms, 72 k-points, bands at 126 k-points, spin-polarised): 54 min on 32 vCPUs (Intel Xeon).", "Together these used 200 vCPU-hours."]}}